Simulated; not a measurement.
{"formula": "BaCaBi3", "space_group": "Pnna", "property": "plasma frequency and Fermi velocity", "method": {"name": "r²SCAN+rVV10", "program": "The DFT code and BoltzTraP2 26.3.1", "known_error": "In our tests on 28 metals, its plasma frequencies missed the measured ones by 13% in the median and were mostly too high, most of all in the magnets Fe and FeSn, at 1.7 and 2.6 times the measured."}, "notes": ["BoltzTraP2 interpolated the bands from 403 irreducible k-points. The sums over the Fermi surface are at 300 K, without spin–orbit coupling. The plasma frequency is Drude's, unscreened. All electrons are taken to have one mean free path λ, which isn't calculated. Correlations that make electrons heavier are left out."], "values": {"plasma_frequency_eV": 2.37, "rms_fermi_velocity_1e5_m_per_s": 5.43, "resistivity_times_mean_free_path_1e-16_ohm_m2": 50.9, "lowest_plasma_frequency_eV": 1.59, "highest_plasma_frequency_eV": 2.93, "resistivity_times_mean_free_path_along_best_axis_1e-16_ohm_m2": 35.4, "resistivity_times_mean_free_path_along_worst_axis_1e-16_ohm_m2": 103}, "structure": {"cell": {"a": 15.205, "b": 6.869, "c": 6.682}, "sites": [["Ba", "4c", 0.25, 0, 0.0478], ["Ca", "4d", 0.501, 0.25, 0.25], ["Bi", "4d", 0.0528, 0.25, 0.25], ["Bi", "8e", 0.1463, 0.5525, 0.9336]], "relaxed_in": "r²SCAN+rVV10", "starting_structure": "a calculated one from the Alexandria database"}, "ground_state": {"method": "r²SCAN+rVV10", "program": "dft", "energy_above_hull_meV_per_atom": 12, "magnetic_order": "none"}, "notes_on_the_results": {"notes": ["The plasma frequency is 2.93 eV along b, 2.41 along c and 1.59 along a, with a root mean square of 2.37. On their own k-mesh, these sums have 0.26 states per eV and atom at the Fermi level.", "The resistivity times λ is 35.4 × 10⁻¹⁶ Ω m² along b, 47.8 along c and 103 along a, with a harmonic mean of 50.9."]}, "run_times": {"this_property": ["r²SCAN+rVV10 single point with band energies, 7 runs (20 atoms, 64 k-points): from 12 s (bands at 27 k-points) to 2.3 min (bands at 320 k-points) on 16 vCPUs, summing to 6.9 min.", "BoltzTraP2, band interpolation and Boltzmann transport, 4 runs (20 atoms, 6 bands): from 2 s (27 irreducible k-points) to 3 s (403 irreducible k-points) on 4 vCPUs (AMD EPYC), summing to 10 s.", "Together these used 1.9 vCPU-hours."]}}